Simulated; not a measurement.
{"step": "Al(C2H5)3* → Al(C2H5)2* + C2H5*", "face": "RuAl(100)", "about": "Part of a network of reactions for the thermal atomic layer deposition of RuAl on itself. The slab was cut from the crystal at rev-vdW-DF2's lattice (a = 2.993 Å), and is 8.8 Å thick, with its lowest 57% of atoms held and Al outermost. In rev-vdW-DF2 it had the lowest surface energy of 8 endings of 5 low-index faces that aren't polar, each in its smallest cell, at chemical potentials midway between those of the film's equilibria with its two neighbouring solids. In rev-vdW-DF2's tests of this slab with Cl, CO and an adatom, a finer k-mesh than the energies' moved an energy of adsorption by up to 0.02 eV (0.9%), a wider cell (where the site was the same) by 0.02 eV (0.9%), and more held layers by 0.02 eV (1.2%), where the percentages are of those energies' mean size.", "method": "Plane-wave PAW DFT in our DFT code. rev-vdW-DF2 made the structures and vibrations, from starts that learned potentials proposed, and r²SCAN+rVV10, optB88-vdW and RPBE are single points on those structures. optB88-vdW is close kin to rev-vdW-DF2, so their agreement shows little, and RPBE has no dispersion, so it binds large fragments too weakly. A star marks what is adsorbed. Each fragment is alone in its cell on a clean face, where a film that grows is crowded and rough. Energies are electronic, with no zero-point energy unless they say so. The slab is Al48Ru36, with its lowest 48 atoms held, in a cell of 1.07 nm² by 27.5 Å, with a dipole correction. Its k-mesh is 2×2 shifted for structures and 3×3 for energies, which are extrapolated from a Gaussian smearing of 0.2 eV. Each energy had a search for lower electronic states. rev-vdW-DF2's also tested for a magnet, and the other methods have spin only where it found one. Wavenumbers are with the slab held still, so by the reduced mass the stretch of a bond to one of its atoms is too low, by up to about half where that atom is much the lighter. Reactants and products are each at their lowest found, and apart, from runs that aren't among those timed here. For a metal complex that any cycle doses, a whole silane, H2, O2, O3 and N2O, that is only among the forms in which it lands from the gas. Free molecules and solids were relaxed in rev-vdW-DF2 too, in cells and meshes of their own, and each method has one cutoff for them and the slab. Atoms count as bonded within 1.22 times the sum of their covalent radii plus 0.1 Å, and hollows of different stacking aren't told apart.", "search": "The learned potential PET-MAD began 18 scans and 40 guesses with the bonds half made, and refined the lowest, which it also tried at 24 other places. Another learned potential climbed from 32 copies of the lowest tops. DFT tried 3 of the lowest paths, and a lower one may exist. Moves between sites and conformers are taken to be faster than the step. One calculator jumped between all these structures, which is the likely cause of any warning on its trajectory's energy.", "known_errors": ["Against 15 barriers of small molecules on Ru, Rh, Ir and NiAl, derived from measurements (three are those of functionals that match molecular beams, one of them RPBE), the mean absolute error was 0.41 eV (46% of the mean size) in rev-vdW-DF2, 0.50 (55%) in r²SCAN+rVV10, 0.35 (39%) in optB88-vdW and 0.16 (18%) in RPBE. On average rev-vdW-DF2 put the 7 from the gas 0.56 eV (77%) too low, the 5 splittings on the surface 0.29 eV (31%) too low and the 3 recombinations 0.28 eV (22%) too high. In rev-vdW-DF2, 29 differences between them of over 0.2 eV (0.87 on average) were 58% off, and 86% had the right sign. So rev-vdW-DF2 missed our pass mark (0.2 eV and 25%, with differences under 50% off and 85% right in sign). RPBE met it. Trends between faces are barely tested. No measured case had a halogen, a precursor or a large ligand, or was on Mo or a silicide.", "In all 26 whole reactions that were checked against tabulated enthalpies (of metal halides, carbonyls and RuO₄), all four methods put the way from the gaseous precursor to the film too far uphill, by a mean 1.6 to 1.9 eV a molecule (47% to 57% of the mean size). Their spread doesn't show this error, and how it's shared among the steps is unknown.", "A random 162 steps were searched again on PET-MAD alone, about three times as hard and from another seed. In rev-vdW-DF2 its top was over 0.1 eV lower (about 14% of a typical barrier) in 24, and that much higher in 11. Only 10 of the lower ones were converged saddles that lead to the products, and those were at most 0.5 eV lower.", "As a test of the program alone, VASP made r²SCAN+rVV10 single points on the same structures for 1099 steps of smaller fragments without spin. Its barriers differed from our DFT code's by a mean 0.004 eV (0.6% of their mean size), and by at most 0.03."], "outcome": "The top is a saddle that was converged on DFT's forces, with a negative curvature along its mode. DFT relaxations from its two sides gave the structures before and after it. Those could stop at 0.05 eV/Å, so either may be a shelf and no true minimum.", "top_above_the_reactants_eV": {"rev-vdW-DF2": 0.79, "r²SCAN+rVV10": 0.95, "optB88-vdW": 0.74, "RPBE": 0.7, "range": "0.25 eV, 31% of their mean size (0.21 eV without RPBE)"}, "top_above_the_free_molecule_eV": {"rev-vdW-DF2": -0.9, "r²SCAN+rVV10": -0.94, "optB88-vdW": -0.95, "RPBE": 0.4, "range": "1.35 eV, 169% of their mean size (0.05 eV without RPBE)", "signs": "differ, but only by RPBE's"}, "reaction_energy_eV": {"rev-vdW-DF2": 0.29, "r²SCAN+rVV10": 0.48, "optB88-vdW": 0.25, "RPBE": 0.01, "range": "0.47 eV, 183% of their mean size (0.23 eV without RPBE)", "signs": "too near zero to tell"}, "rates": {"about": "By transition-state theory, at kT/h over the highest in free energy of the top and the two sides, with no tunnelling, diffusion or count of equivalent paths. Where two fragments meet, a constant is per site, and is to be multiplied by both coverages. The adsorbate's atoms vibrate harmonically on a rigid slab, with imaginary modes and those under 50 cm⁻¹ raised to that, which understates the entropy of what is loosely bound.", "°C": [200, 300, 400], "forward": {"rev-vdW-DF2_zero_point_change_to_the_top_eV": -0.05, "rev-vdW-DF2_prefactor_over_the_top_at_300_°C_per_s": "1.9e+13", "log10_rate_constant_per_s": {"rev-vdW-DF2": [5.4, 6.8, 7.8], "r²SCAN+rVV10": [3.7, 5.4, 6.6], "optB88-vdW": [5.9, 7.2, 8.2], "RPBE": [6.3, 7.6, 8.5], "range": [2.6, 2.2, 1.9], "range_without_RPBE": [2.2, 1.8, 1.6]}}, "backward": {"rev-vdW-DF2_zero_point_change_to_the_top_eV": -0.03, "rev-vdW-DF2_prefactor_over_the_top_at_300_°C_per_s": "1.4e+12", "log10_rate_constant_per_s": {"rev-vdW-DF2": [7.2, 8.1, 8.7], "r²SCAN+rVV10": [7.5, 8.4, 9.0], "optB88-vdW": [7.2, 8.1, 8.7], "RPBE": [5.2, 6.4, 7.3], "range": [2.3, 2.0, 1.7], "range_without_RPBE": [0.3, 0.3, 0.3]}}, "from_the_gas": {"about": "Of an ideal gas that is trapped at every collision, and then either leaves or takes this step, on 15 sites a nm².", "collisions_per_site_and_s_at_10_Pa": [7600.0, 6900.0, 6300.0], "log10_chance_per_collision": {"rev-vdW-DF2": [0.0, 0.0, -0.1], "r²SCAN+rVV10": [0.0, 0.0, 0.0], "optB88-vdW": [0.0, 0.0, 0.0], "RPBE": [-10.5, -9.6, -9.0], "range": [10.5, 9.6, 9.0], "range_without_RPBE": [0.0, 0.0, 0.1]}}}, "in_rev-vdW-DF2": {"apart": {"Al(C2H5)3*": "Al to 4 Al and 1 Ru; C to 1 Al (×2)", "Al(C2H5)2*": "Al to 4 Al and 1 Ru; C to 1 Al", "C2H5*": "C to 1 Al"}, "along_the_path": {"before": {"eV_against_the_top_on_the_structures_mesh": -0.68, "parting_Al1–C2_Å": 2.3, "bonded": "Al to 4 Al and 1 Ru; C to 1 Al (×2)"}, "top": {"eV_against_the_top_on_the_structures_mesh": 0.0, "parting_Al1–C2_Å": 3.75, "bonded": "Al to 4 Al and 1 Ru; C to 2 Al; C to 1 Al"}, "after": {"eV_against_the_top_on_the_structures_mesh": -0.56, "parting_Al1–C2_Å": 4.95, "bonded": "Al to 4 Al and 1 Ru; C to 1 Al (×2)"}}, "at_the_top": {"bonds_to_the_slab_Å": {"Al1–Ru(s)": [2.45], "Al1–Al(s)": [2.57, 2.84, 2.92, 3.09], "C2–Al(s)": [2.26, 2.36], "C16–Al(s)": [2.34]}, "own_bonds_Å": {"C2–C5": 1.53, "Al1–C9": 2.0, "C9–C12": 1.53, "Al1–C16": 2.12, "C16–C19": 1.54}, "bader_charge_e": -0.51, "bader_charges_e": {"Al1": 1.93, "C2": -0.72, "C5": 0.02, "C9": -0.64, "C12": 0.01, "C16": -0.8, "C19": 0.02}, "work_function_eV": {"clean": 3.36, "with_it": 3.23}, "d_band_centre_of_the_bonded_atoms_when_clean_eV": -1.24, "largest_move_of_a_slab_atom_Å": 0.59, "wavenumbers_cm-1": "149i 59 65 78 88 101 115 124 133 141 148 154 185 210 223 266 279 291 306 338 425 508 553 590 840 874 894 905 928 934 968 982 996 1124 1159 1171 1185 1205 1212 1347 1350 1356 1359 1372 1391 1412 1434 1436 1436 1446 1450 2797 2856 2875 2891 2897 2902 2909 2913 2930 2933 2944 2954 2957 2965 2984", "structure_Å": "Al1 0.00 0.00 1.76; C2 -2.11 3.08 2.06; H3 -3.21 3.16 2.27; H4 -1.92 2.07 2.47; C5 -1.37 4.15 2.86; H6 -1.60 4.12 3.94; H7 -1.63 5.17 2.52; H8 -0.28 4.05 2.76; C9 -1.01 -0.36 3.44; H10 -0.94 0.53 4.10; H11 -0.45 -1.15 3.98; C12 -2.47 -0.78 3.30; H13 -2.97 -0.95 4.27; H14 -3.08 -0.01 2.78; H15 -2.57 -1.71 2.71; C16 1.92 0.44 2.54; H17 2.96 0.33 2.17; H18 1.85 -0.43 3.23; C19 1.85 1.76 3.32; H20 0.87 1.92 3.79; H21 2.02 2.62 2.65; H22 2.61 1.81 4.13; Ru(s) -0.28 0.03 -0.67; Al(s) 0.16 -2.26 0.05; Al(s) -0.88 2.30 0.20; Al(s) 2.00 0.44 0.21; Al(s) -2.52 -0.44 0.03; Al(s) -3.08 3.65 0.09"}}, "run_times": ["a search for a fragment's poses with the learned potential PET-MAD (106 atoms): 1,202 s on 16 vCPUs (AMD EPYC).", "a search for a step's saddles with the learned potential PET-MAD (106 atoms): 2,076 s on 16 vCPUs (AMD EPYC).", "rev-vdW-DF2 search for a saddle and its ends in our DFT code, with the learned potential PET-MAD choosing the steps (106 atoms): 1,399 s on 16 vCPUs (AMD EPYC).", "rev-vdW-DF2 relaxation of a slab in our DFT code (84 atoms): 28 s on 16 vCPUs (AMD EPYC).", "rev-vdW-DF2 single point on a slab in our DFT code, with a search for lower electronic states, 3 runs (84 to 106 atoms): 16 to 347 s each on 16 vCPUs (AMD EPYC).", "r²SCAN+rVV10 single point on a slab in our DFT code, with a search for lower electronic states, 2 runs (84 to 106 atoms): 105 to 173 s each on 16 vCPUs (AMD EPYC).", "optB88-vdW single point on a slab in our DFT code, with a search for lower electronic states, 2 runs (84 to 106 atoms): 30 to 67 s each on 16 vCPUs (AMD EPYC).", "RPBE single point on a slab in our DFT code, with a search for lower electronic states, 2 runs (84 to 106 atoms): 25 to 62 s each on 16 vCPUs (AMD EPYC).", "searches for saddles and their ends with a learned potential, and not DFT (106 atoms): 40 s on one shared H100.", "rev-vdW-DF2 force constants of an adsorbate by finite differences in our DFT code, 4 runs (106 atoms): 526 to 746 s each on 16 vCPUs (AMD EPYC)."]}